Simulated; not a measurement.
{"formula": "MoTe2", "space_group": "P-6m2", "property": "point defect", "of": {"defect": "Re on Mo's site", "site": ["Mo", "2h", "1/3", "2/3", 0.3222]}, "method": {"name": "HSE06 supercell at one k-point, with the atoms held where r²SCAN+rVV10 left them after a search in PBEsol, and corrected for its size", "program": "VASP 6.6.1, with our DFT code for the band gap and the permittivities, and pydefect 0.10.1 for the correction", "known_error": "Twenty donors' levels were 0.13 eV from measured ones on average, but the eight deeper than 0.1 eV were 0.3 off and the worst 1.2."}, "notes": ["Charges from +3 to −1 were calculated, in a supercell of 81 atoms whose images lie 10.6 Å apart. There, at one mean-value k-point, away from Γ, VASP relaxed 17 defect structures with PBEsol, and then, with r²SCAN+rVV10, the best at each charge that the defect held. A relaxation stops, often at its first step in the second functional, once it is predicted to gain under 4 meV more in the first or 8 meV in the second, and that gain is counted. One that runs out of steps may have up to 50 meV left. The size correction (after Kumagai and Oba) uses a static permittivity of 7.2 to 19.6 by axis. Of two sites it is on the one that is lowest at a charge of +3, by 0.70 eV in PBEsol. Its other charges were started only there, and on another site its levels may differ.", "The remaining notes are on the crystal's structure and ground state.", "Without spin–orbit coupling, a narrow gap in r²SCAN+rVV10 of a compound of Sb, Te, Hg or Tl can be too wide as well as too narrow."], "caution": "Some of these results are doubtful; see the notes after them.", "values": {"stable_charges": null, "transition_levels": null}, "structure": {"cell": {"a": 3.54, "c": 22.015}, "sites": [["Mo", "1a", 0, 0, 0], ["Mo", "2h", "1/3", "2/3", 0.3222], ["Te", "2g", 0, 0, 0.2406], ["Te", "2g", 0, 0, 0.4037], ["Te", "2h", "1/3", "2/3", 0.0815]], "relaxed_in": "r²SCAN+rVV10", "starting_structure": "a calculated one from the Alexandria database"}, "ground_state": {"method": "r²SCAN+rVV10", "program": "our DFT code", "energy_above_hull_meV_per_atom": 11, "magnetic_order": "none"}, "notes_on_the_results": {"notes": ["VASP then ran HSE06 on four of the defect's structures and on the perfect cell, with the atoms held. Those are the states that were stable in r²SCAN or might become so, and the hybrid hasn't tested any other charge. The valence-band top is the perfect cell's highest level, moved by r²SCAN's step from its k-point to the true top, and the gap of 1.3 eV is HSE06's by our DFT code. These values leave out spin–orbit coupling, which narrows the ground state's gap by 0.02 eV.", "Its levels in HSE06 aren't settled, since not every run finished soundly.", "Counting from the valence-band top, the study from r²SCAN+rVV10's energies, in the same gap, has (+1/0) at 0.84 eV; (0/−1) at 1.23 eV.", "These further numbers aren't settled. HSE06 has only a state at a charge of +1, and so no level.", "The remaining notes are on the crystal's structure and ground state.", "The crystal lies 11 meV per atom above another structure of this formula, a measured one (COD 9009147) in space group P6_3/mmc."]}, "run_times": {"this_property": ["Our DFT code, r²SCAN single point, 2 runs (9 atoms): 6 s (49 k-points) and 12 s (242 k-points) on 4 vCPUs (AMD EPYC).", "Our DFT code, r²SCAN single point with band energies, 3 runs (9 atoms): from 11 s (128 k-points, bands at 4 k-points) to 22 s (162 k-points, bands at 75 k-points) on 4 vCPUs (AMD EPYC), summing to 47 s.", "Our DFT code, HSE06 single point with band energies (9 atoms, 128 k-points, bands at 3 k-points): 1.9 min on 16 vCPUs (AMD EPYC).", "Our DFT code, HSE06 single point (9 atoms, 128 k-points): 57 s on 16 vCPUs (AMD EPYC).", "Our DFT code, r²SCAN DFPT Γ-point phonons, permittivity and Born charges with their ground state (9 atoms, 162 k-points, further k-points of its own for the field's response): 67 s on 16 vCPUs (AMD EPYC).", "pydefect, finite-size charge corrections, 27 runs: 2 to 9 s each on 4 vCPUs, summing to 97 s.", "Its runs, timed or not, include those on the perfect crystal, and the semilocal search for the defect's structures."]}}